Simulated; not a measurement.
{"material": "amorphous SiO₂/largely crystalline HfO₂ with an oxide layer of 50% Be and 50% P, at 3.6×10¹⁴ cations/cm²", "family": "thinner and thicker dipole layers between amorphous silica and largely crystalline hafnia", "design": {"dopant": "P", "codopant": "Be", "share": 50, "cations": 4}, "added_cations_1e14_per_cm2": {"Be": 1.81, "P": 1.81}, "method": "Learned potentials made this structure. NEP89 quenched the two films, and PET-MAD relaxed them, and then, with every mass set to 25 u, melted the middle of the stack at 5000 K, held it at 3200 K for 4.5 ps, cooled it to 1400 K in 9 ps and then to 100 K, and relaxed it. r²SCAN at 500 eV (PAW, Γ point, dipole correction) then relaxed it for up to 12 steps, towards 0.12 eV/Å. Atoms tagged 0 stayed where the potentials put them, and those tagged 2 moved as one body. The undoped stacks' and crystalline oxides' values were calculated beforehand in the DFT code, with the same PAW files. A threshold shift is the vacuum step of a blank, which is the same stack with a layer of HfO₂, less this stack's. In trials with P alone, at eight cations a cell, no chain of bonds joined the silica to the hafnia in 3 of 16 cells. The shift of such a cell is that of two separate faces with the oxide between them, and not of a bonded gate stack. The blank's layer has as many cations as this one. What HSE06 adds to the blank is taken from a blank with eight. No cell was tested for whether bonds still join the silica to the hafnia.", "check_against_measurements": "At this dose the method failed its check. With La, Al and Y, mean shifts from the blank were 0.165 V off, where predicting no shift gives 0.166, though the three came out in the measured order. From the stack with no layer, which wasn't the check's zero, they were 0.05 V off. The measured values were interpolated or scaled from other doses, and the other elements and quantities are unchecked at this one. No measured shift was compared for Be. No measured shift was compared for P.", "limits": "There is no silicon channel, gate metal or fixed charge, and the layer was put at the interface by hand. The potentials have no explicit long-range electrostatics. PET-MAD's energies favour large dipoles more than r²SCAN's do, so it probably exaggerates differences between layers. The slab's free faces can set its gap. The melt's height is fixed by an assumed volume for each oxide, which the added thickness mostly repeats.", "note": "This is one small glass. Its step scatters from glass to glass by 0.6 to 1.2 V, depending on the layer, so only the mean of many is a prediction. A state's shares are as the DFT code divides it among the atoms, and another division would give other shares.", "zero_of_the_shifts": "The blank only adds HfO₂ to HfO₂, which should shift nothing, yet its vacuum step lies 0.21 ± 0.05 V from that of the stack with no layer, for an unknown cause. So the zero of these shifts is unsure by about that much, and those from the blank were mostly more negative than the measured ones. This layer's mean shift is negative from the blank and positive from the stack with no layer, so the calculation doesn't show which way it moves a threshold.", "threshold_shift_of_all_cells_V": {"mean": -0.17, "standard_error": 0.089, "cells": 127, "mean_from_the_stack_with_no_layer": 0.041}, "r2SCAN": {"vacuum_step_hafnia_less_silica_eV": -1.754, "slab_gap_eV": 4.18, "highest_filled_state_shares": {"O": 0.96, "Si": 0.02, "Hf": 0.01, "P": 0.0, "Be": 0.0}, "lowest_empty_state_shares": {"O": 0.38, "Si": 0.0, "Hf": 0.62, "P": 0.0, "Be": 0.0}, "threshold_shift_V": 0.399, "largest_force_left_eV_per_angstrom": 0.12, "dopants": {"Be": {"effective_coordination_number": 3.39, "oxygen_bond_angstrom": 1.588, "share_of_its_oxygens_on_Si": 0.29, "share_of_its_oxygens_on_Hf": 0.71}, "P": {"effective_coordination_number": 3.99, "oxygen_bond_angstrom": 1.536, "share_of_its_oxygens_on_Si": 0.12, "share_of_its_oxygens_on_Hf": 0.62}}, "Si_O_Si_bridges": 42, "oxygens_on_one_Si": 12, "O_O_bonds": 0}, "structure_from_the_learned_potentials": {"cell_angstrom": [10.5, 10.5, 28.0], "elements": "O O O O O O Si Si O Si Si O Si Si O O O Si O O O O O Si O Si O O O O O O Si O O Si Si Si O Si O O O O Si O O O Si O O Si Si Si O Si O O O Si O Si O O O Si O O O Si O O O Hf O Hf O O Hf O O O O O Hf Hf O O O O O O Hf O Hf O O O O Hf O O O O O O Hf Hf Hf Hf O O Hf O O O Hf Hf O O O Hf O O O Hf Hf Hf O Hf O O O Hf Hf O O Hf O O O O O Hf O O O P P O Be O O Be O", "tags": "01001011010111000000111110000110010111011001010100001110001000111111111121122112221212221211211211112221111212112222212221212222212112111211211111111111111", "positions_angstrom": [[6.141, 8.973, 7.553], [10.351, 3.702, 12.321], [9.391, 1.949, 9.312], [10.166, 5.298, 6.506], [1.038, 7.851, 10.148], [6.963, 2.756, 8.665], [8.338, 3.218, 9.451], [8.484, 8.94, 15.025], [1.742, 6.793, 5.734], [4.902, 8.625, 10.545], [8.683, 5.002, 7.113], [8.868, 0.256, 11.38], [8.721, 3.529, 12.53], [1.663, 10.419, 13.832], [5.403, 3.307, 6.707], [3.148, 7.397, 7.911], [1.824, 9.548, 8.236], [3.17, 6.574, 6.507], [3.683, 3.306, 8.685], [4.172, 9.455, 9.302], [6.56, 8.56, 10.653], [7.986, 4.619, 13.444], [9.097, 7.42, 10.86], [3.613, 3.414, 10.364], [4.456, 7.064, 10.372], [0.199, 6.823, 6.257], [8.494, 9.266, 6.829], [4.538, 7.1, 5.778], [6.724, 8.22, 5.257], [4.046, 2.111, 11.284], [5.01, 6.031, 17.524], [7.877, 6.436, 6.891], [0.592, 8.653, 8.823], [2.146, 3.82, 10.955], [10.077, 9.801, 9.306], [9.033, 0.405, 9.779], [0.087, 6.783, 10.88], [5.359, 0.573, 15.124], [7.638, 0.006, 9.067], [7.514, 7.37, 11.289], [5.208, 1.474, 13.776], [3.407, 5.007, 6.758], [8.854, 4.558, 8.686], [0.875, 6.143, 12.217], [5.357, 8.448, 6.196], [0.157, 5.317, 10.144], [4.016, 9.436, 6.538], [5.145, 6.566, 13.931], [8.147, 7.855, 6.047], [7.968, 3.675, 6.427], [6.979, 1.038, 6.719], [7.304, 10.127, 7.54], [3.927, 1.948, 12.892], [5.363, 5.758, 10.145], [8.614, 2.061, 13.223], [4.506, 4.257, 7.674], [0.11, 7.644, 7.659], [5.345, 5.358, 8.587], [7.531, 7.328, 12.879], [3.329, 9.028, 7.986], [9.567, 7.525, 5.279], [6.842, 2.643, 7.055], [8.078, 3.454, 11.024], [7.423, 7.827, 15.403], [2.065, 8.817, 13.608], [9.132, 0.566, 12.934], [4.666, 4.518, 10.895], [2.714, 0.946, 13.196], [6.866, 6.004, 10.659], [0.843, 4.63, 11.457], [8.207, 10.158, 13.944], [4.365, 9.066, 11.996], [10.265, 3.72, 22.741], [4.163, 8.237, 13.789], [5.193, 3.989, 15.514], [10.263, 10.41, 21.216], [5.014, 9.292, 20.928], [6.819, 5.198, 19.104], [5.262, 7.517, 18.809], [5.013, 6.57, 20.729], [5.014, 4.04, 20.919], [6.762, 3.721, 22.738], [2.863, 2.983, 15.889], [8.513, 9.295, 20.923], [5.391, 1.038, 18.174], [6.764, 5.159, 21.209], [10.266, 6.526, 22.681], [10.261, 1.277, 22.692], [6.872, 2.467, 18.516], [1.513, 9.29, 20.924], [10.338, 5.752, 19.144], [3.23, 0.726, 18.63], [1.513, 7.818, 22.313], [4.592, 2.902, 17.932], [3.017, 6.039, 17.065], [8.514, 4.045, 20.927], [6.569, 1.031, 16.131], [0.652, 2.495, 17.428], [9.472, 7.612, 17.619], [7.01, 6.124, 14.407], [5.021, 1.319, 20.732], [8.514, 6.572, 20.726], [3.261, 8.966, 22.743], [7.034, 0.084, 19.102], [1.249, 9.062, 17.386], [5.301, 9.543, 14.675], [6.191, 4.144, 17.495], [1.514, 2.571, 22.317], [8.55, 5.928, 18.231], [5.013, 7.819, 22.316], [1.135, 6.606, 16.806], [9.08, 3.814, 17.884], [10.266, 5.157, 21.21], [3.264, 6.524, 22.685], [1.518, 6.567, 20.727], [10.262, 8.967, 22.74], [3.264, 10.404, 21.215], [1.128, 8.222, 15.542], [6.763, 6.527, 22.684], [6.764, 8.968, 22.741], [8.515, 1.325, 20.732], [2.587, 2.675, 17.867], [1.516, 4.038, 20.923], [9.068, 2.109, 16.019], [3.265, 3.718, 22.74], [3.265, 5.156, 21.21], [8.513, 7.822, 22.311], [5.015, 2.573, 22.314], [3.266, 1.276, 22.684], [8.568, 9.288, 18.341], [1.51, 1.318, 20.734], [7.213, 7.791, 18.665], [2.65, 4.59, 18.402], [6.764, 10.41, 21.216], [0.811, 7.559, 18.779], [1.731, 10.344, 15.46], [3.046, 7.598, 18.55], [8.514, 2.572, 22.318], [3.26, 8.0, 15.823], [10.262, 9.271, 19.33], [6.768, 1.278, 22.692], [3.62, 3.446, 13.556], [8.606, 9.932, 16.384], [3.137, 9.668, 17.164], [3.075, 5.296, 15.146], [7.494, 5.342, 16.459], [9.219, 1.289, 18.328], [3.735, 3.924, 15.033], [9.625, 2.481, 17.396], [9.902, 8.282, 14.669], [7.955, 1.561, 19.206], [4.208, 0.725, 16.29], [4.983, 9.345, 18.001], [8.121, 0.899, 15.969], [0.2, 0.314, 13.278]]}, "structure_after_r2SCAN": {"cell_angstrom": [10.5, 10.5, 28.0], "elements": "O O O O O O Si Si O Si Si O Si Si O O O Si O O O O O Si O Si O O O O O O Si O O Si Si Si O Si O O O O Si O O O Si O O Si Si Si O Si O O O Si O Si O O O Si O O O Si O O O Hf O Hf O O Hf O O O O O Hf Hf O O O O O O Hf O Hf O O O O Hf O O O O O O Hf Hf Hf Hf O O Hf O O O Hf Hf O O O Hf O O O Hf Hf Hf O Hf O O O Hf Hf O O Hf O O O O O Hf O O O P P O Be O O Be O", "tags": "01001011010111000000111110000110010111011001010100001110001000111111111121122112221212221211211211112221111212112222212221212222212112111211211111111111111", "positions_angstrom": [[6.141, 8.973, 7.553], [10.313, 3.701, 12.27], [9.391, 1.949, 9.312], [10.166, 5.298, 6.506], [1.038, 7.859, 10.151], [6.963, 2.756, 8.665], [8.334, 3.216, 9.435], [8.246, 8.942, 14.898], [1.742, 6.793, 5.734], [4.882, 8.615, 10.528], [8.683, 5.002, 7.113], [8.755, 0.24, 11.339], [8.68, 3.567, 12.48], [1.503, 10.353, 13.635], [5.403, 3.307, 6.707], [3.148, 7.397, 7.911], [1.824, 9.548, 8.236], [3.17, 6.574, 6.507], [3.683, 3.306, 8.685], [4.172, 9.455, 9.302], [6.534, 8.572, 10.604], [7.964, 4.679, 13.373], [9.084, 7.43, 10.843], [3.582, 3.429, 10.337], [4.439, 7.052, 10.379], [0.199, 6.823, 6.257], [8.494, 9.266, 6.829], [4.538, 7.1, 5.778], [6.724, 8.22, 5.257], [3.978, 2.071, 11.163], [4.755, 6.064, 17.286], [7.877, 6.436, 6.891], [0.592, 8.653, 8.823], [2.122, 3.851, 10.925], [10.077, 9.801, 9.306], [9.027, 0.406, 9.763], [0.072, 6.796, 10.869], [5.144, 0.504, 14.973], [7.638, 0.006, 9.067], [7.495, 7.397, 11.245], [5.039, 1.378, 13.609], [3.407, 5.007, 6.758], [8.854, 4.558, 8.686], [0.836, 6.14, 12.209], [5.357, 8.448, 6.196], [0.148, 5.343, 10.112], [4.016, 9.436, 6.538], [5.02, 6.522, 13.765], [8.147, 7.855, 6.047], [7.968, 3.675, 6.427], [6.979, 1.038, 6.719], [7.304, 10.127, 7.54], [3.764, 1.858, 12.743], [5.348, 5.747, 10.148], [8.51, 2.104, 13.153], [4.506, 4.257, 7.674], [0.11, 7.644, 7.659], [5.345, 5.358, 8.587], [7.473, 7.414, 12.835], [3.329, 9.028, 7.986], [9.567, 7.525, 5.279], [6.842, 2.643, 7.055], [8.037, 3.487, 10.986], [7.188, 7.84, 15.319], [1.845, 8.75, 13.395], [8.969, 0.598, 12.878], [4.654, 4.502, 10.897], [2.541, 0.848, 12.944], [6.849, 6.016, 10.656], [0.813, 4.641, 11.427], [7.984, 10.248, 13.89], [4.303, 9.075, 11.952], [10.0, 3.846, 22.522], [3.963, 8.145, 13.665], [4.938, 3.907, 15.359], [9.998, 10.537, 20.996], [4.749, 9.419, 20.709], [6.555, 5.232, 18.89], [5.001, 7.56, 18.557], [4.748, 6.697, 20.51], [4.749, 4.167, 20.7], [6.496, 3.848, 22.519], [2.583, 3.014, 15.807], [8.248, 9.422, 20.703], [5.14, 1.045, 17.948], [6.498, 5.286, 20.99], [10.001, 6.653, 22.461], [9.996, 1.404, 22.473], [6.639, 2.49, 18.249], [1.247, 9.417, 20.704], [10.079, 5.77, 18.945], [2.966, 0.716, 18.453], [1.248, 7.945, 22.093], [4.319, 2.911, 17.794], [2.769, 6.045, 16.838], [8.249, 4.172, 20.707], [6.356, 0.974, 15.957], [0.431, 2.464, 17.244], [9.201, 7.609, 17.407], [6.882, 6.143, 14.279], [4.756, 1.446, 20.512], [8.248, 6.699, 20.507], [2.995, 9.093, 22.524], [6.782, 0.138, 18.897], [0.954, 9.057, 17.136], [5.056, 9.46, 14.59], [5.909, 4.153, 17.297], [1.248, 2.698, 22.098], [8.3, 5.928, 18.012], [4.748, 7.946, 22.096], [0.873, 6.577, 16.584], [8.887, 3.817, 17.688], [10.0, 5.284, 20.99], [2.999, 6.65, 22.465], [1.253, 6.694, 20.507], [9.997, 9.094, 22.52], [2.998, 10.531, 20.995], [0.881, 8.175, 15.322], [6.498, 6.654, 22.464], [6.499, 9.095, 22.522], [8.249, 1.452, 20.512], [2.321, 2.728, 17.803], [1.25, 4.165, 20.703], [8.842, 2.085, 15.846], [3.0, 3.844, 22.52], [2.999, 5.283, 20.99], [8.248, 7.949, 22.092], [4.75, 2.7, 22.094], [3.001, 1.402, 22.465], [8.314, 9.283, 18.182], [1.244, 1.445, 20.515], [6.943, 7.814, 18.482], [2.421, 4.657, 18.263], [6.499, 10.537, 20.997], [0.557, 7.562, 18.542], [1.628, 10.288, 15.253], [2.775, 7.622, 18.315], [8.249, 2.699, 22.099], [3.01, 7.938, 15.645], [10.008, 9.212, 19.162], [6.503, 1.404, 22.472], [3.367, 3.315, 13.446], [8.408, 9.93, 16.246], [2.853, 9.691, 16.952], [2.866, 5.267, 14.922], [7.251, 5.319, 16.272], [9.0, 1.292, 18.166], [3.478, 3.867, 14.893], [9.403, 2.47, 17.212], [9.645, 8.292, 14.474], [7.697, 1.592, 18.972], [3.973, 0.747, 16.095], [4.734, 9.372, 17.757], [7.906, 0.866, 15.738], [0.019, 0.301, 13.221]]}, "run_times": ["melt and quench of 2 cells with the learned potential PET-MAD, 64 runs (155 atoms): 3,953 to 5,178 s each on 4 vCPUs (AMD EPYC).", "r²SCAN relaxation, 128 runs (155 atoms): 99 to 904 s each on 16 vCPUs (AMD EPYC, Intel Xeon).", "HSE06 single point, 3 runs (155 atoms): 358 to 512 s each on 16 vCPUs (AMD EPYC)."]}